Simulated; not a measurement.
{"material": "amorphous Ta₀.₇La₀.₃O₂.₂ on monolayer WSe₂", "family": "amorphous insulators on monolayer channels", "design": {"channel": "WSe2", "host": "Ta", "guest": "La", "share": 0.3, "nitrogen": 0}, "what": "one cell of amorphous Ta₀.₇La₀.₃O₂.₂", "formula": "La9Ta21O66", "method": "Quenched from the melt with the learned potential PET-MAD, which also gave the vibrations, and relaxed with its cell in r²SCAN (our DFT code). The gap with vibrations is from one snapshot, so its difference from the gap at rest is noisy. A gap is at Γ. It passes over one filled level for every 20 anions, and up to as many empty ones that are spread over fewer than ten atoms. The optical permittivity is from r²SCAN in VASP.", "check_against_measurements": {"summary": "This method failed its check, against 20 barriers for holes by photoemission on MoS₂ and WS₂ of one or more layers. A change of insulator was 1.31 eV off (root mean square), where 0.5 was allowed and predicting no change gives 1.28. The values were 1.0 eV off, and the worst, one each of TiO₂ and ZnO, 2.5 eV. Three changes of channel on silica were 0.95 eV off, against 0.57. Six conduction edges by internal photoemission were from 0.4 eV too low to 1.4 eV too high. These figures are from before hydrogen was tethered to the anions in the melt. The channel's gap, which the barrier for electrons subtracts, is unchecked, as are the density, the permittivity and the bonds.", "properties": {}}, "caveats": ["By our own rule, a cell is partly crystallised if its cations' strongest Bragg peak is over half a perfect crystal's. Glassy ones have 0.15 to 0.4 of it, and some lie between.", "The hybrid's gaps of these glasses can miss those of real films by about 2 eV either way. Silica's is 9.9 eV against a measured 8.9 (Afanas'ev and Stesmans, 2000)."], "quench_ps": 14.1, "partly_crystallised": false, "density_g_cm3": 6.96, "optical_permittivity_zz": 3.941, "gap_ev": {"r2scan": 4.179, "hse06": 5.279, "dielectric_dependent_pbe0": 6.083, "dielectric_dependent_pbe0_with_vibrations": 5.885}, "cations": {"La": {"anions_around": 7.444, "median_bond_angstrom": 2.512}, "Ta": {"anions_around": 5.857, "median_bond_angstrom": 1.987}}, "largest_force_left_ev_angstrom": 0.038, "structure_from_learned_potential": {"lattice_angstrom": [[11.511, 0.0, 0.0], [0.0, 11.511, 0.0], [0.0, 0.0, 11.511]], "sites_fractional": [["Ta", 0.4936, 0.6738, 0.0104], ["O", 0.9642, 0.1395, 0.624], ["Ta", 0.8891, 0.6815, 0.8379], ["O", 0.6326, 0.0957, 0.3935], ["O", 0.1158, 0.0238, 0.7498], ["O", 0.4375, 0.0029, 0.7411], ["Ta", 0.54, 0.8038, 0.2437], ["La", 0.7654, 0.5867, 0.1253], ["Ta", 0.9766, 0.9498, 0.6903], ["Ta", 0.1242, 0.3447, 0.4132], ["Ta", 0.2554, 0.6318, 0.4599], ["Ta", 0.4135, 0.8573, 0.6438], ["Ta", 0.6184, 0.266, 0.4651], ["O", 0.8491, 0.0251, 0.4013], ["O", 0.2503, 0.2733, 0.3658], ["O", 0.8851, 0.7362, 0.2355], ["O", 0.5935, 0.5415, 0.0229], ["O", 0.5334, 0.2961, 0.0192], ["La", 0.0642, 0.0762, 0.952], ["O", 0.3193, 0.8371, 0.7837], ["O", 0.7763, 0.7226, 0.7291], ["O", 0.4395, 0.9277, 0.238], ["O", 0.3804, 0.5828, 0.933], ["O", 0.2676, 0.7741, 0.5706], ["O", 0.897, 0.0468, 0.8354], ["O", 0.3819, 0.8125, 0.9966], ["Ta", 0.1464, 0.1797, 0.6675], ["O", 0.2149, 0.9806, 0.3282], ["O", 0.7818, 0.3756, 0.1004], ["Ta", 0.5759, 0.5769, 0.4386], ["O", 0.6043, 0.4278, 0.506], ["O", 0.3051, 0.2033, 0.6927], ["O", 0.3706, 0.9484, 0.5091], ["O", 0.0223, 0.6028, 0.7932], ["O", 0.1988, 0.5582, 0.587], ["Ta", 0.4943, 0.1433, 0.0542], ["O", 0.516, 0.9885, 0.9878], ["O", 0.2231, 0.4276, 0.1188], ["O", 0.396, 0.1464, 0.9038], ["O", 0.1975, 0.4555, 0.8512], ["Ta", 0.9099, 0.8429, 0.1218], ["O", 0.1651, 0.5153, 0.3599], ["O", 0.6549, 0.5672, 0.3032], ["O", 0.4287, 0.694, 0.1764], ["La", 0.3429, 0.3816, 0.9567], ["O", 0.147, 0.6669, 0.1418], ["O", 0.5784, 0.8547, 0.6372], ["La", 0.2485, 0.8433, 0.164], ["O", 0.9822, 0.8262, 0.7916], ["O", 0.5403, 0.7529, 0.3995], ["Ta", 0.8791, 0.1652, 0.4748], ["O", 0.4462, 0.6841, 0.6654], ["O", 0.8135, 0.969, 0.1321], ["O", 0.5168, 0.1964, 0.581], ["O", 0.0024, 0.2549, 0.0424], ["O", 0.1843, 0.0718, 0.5385], ["O", 0.2443, 0.9901, 0.9842], ["Ta", 0.1145, 0.5183, 0.1835], ["O", 0.9819, 0.4896, 0.0883], ["O", 0.8165, 0.9719, 0.645], ["O", 0.7824, 0.282, 0.4049], ["O", 0.371, 0.1555, 0.1511], ["Ta", 0.9125, 0.3098, 0.1626], ["O", 0.5121, 0.2782, 0.351], ["Ta", 0.7304, 0.0553, 0.2612], ["Ta", 0.7905, 0.1415, 0.7469], ["O", 0.044, 0.891, 0.5496], ["O", 0.8726, 0.7502, 0.9918], ["La", 0.6647, 0.3884, 0.8927], ["O", 0.1205, 0.3229, 0.5759], ["O", 0.6192, 0.5248, 0.7528], ["La", 0.7193, 0.8594, 0.4977], ["O", 0.6363, 0.1487, 0.7985], ["La", 0.3925, 0.1117, 0.352], ["La", 0.2384, 0.6325, 0.7726], ["O", 0.8354, 0.2829, 0.8097], ["O", 0.4806, 0.3334, 0.7934], ["Ta", 0.1997, 0.9168, 0.4743], ["O", 0.7499, 0.1915, 0.5913], ["O", 0.0982, 0.2329, 0.8167], ["O", 0.6806, 0.897, 0.2948], ["O", 0.6221, 0.1174, 0.1599], ["O", 0.0169, 0.2154, 0.4059], ["O", 0.0117, 0.3899, 0.2791], ["Ta", 0.4647, 0.184, 0.7398], ["O", 0.6298, 0.7532, 0.1101], ["O", 0.4045, 0.574, 0.4316], ["O", 0.8544, 0.1712, 0.2203], ["Ta", 0.607, 0.676, 0.7208], ["Ta", 0.3779, 0.9518, 0.9032], ["La", 0.0083, 0.4089, 0.8807], ["O", 0.0545, 0.9107, 0.1048], ["O", 0.1967, 0.7623, 0.3707], ["O", 0.8256, 0.5429, 0.9008], ["O", 0.5693, 0.7356, 0.8713], ["O", 0.6693, 0.6549, 0.5485]]}, "structure_after_r2scan": {"lattice_angstrom": [[11.419, 0.191, 0.418], [0.191, 11.538, -0.046], [0.418, -0.046, 11.075]], "sites_fractional": [["Ta", 0.4898, 0.6718, 0.0187], ["O", 0.956, 0.1386, 0.6119], ["Ta", 0.8983, 0.6857, 0.8479], ["O", 0.7033, 0.1071, 0.3977], ["O", 0.1063, 0.0271, 0.7489], ["O", 0.4415, 0.0038, 0.7176], ["Ta", 0.5353, 0.7981, 0.2623], ["La", 0.7589, 0.5907, 0.132], ["Ta", 0.9664, 0.9583, 0.7034], ["Ta", 0.1009, 0.3536, 0.4129], ["Ta", 0.2442, 0.63, 0.4656], ["Ta", 0.4402, 0.8462, 0.6084], ["Ta", 0.6266, 0.27, 0.4423], ["O", 0.8867, 0.9975, 0.3779], ["O", 0.2394, 0.2938, 0.3579], ["O", 0.8905, 0.737, 0.288], ["O", 0.5937, 0.5388, 0.0421], ["O", 0.5325, 0.2781, 0.0216], ["La", 0.0419, 0.0798, 0.9766], ["O", 0.3552, 0.8185, 0.7628], ["O", 0.803, 0.7184, 0.7146], ["O", 0.4419, 0.9283, 0.2452], ["O", 0.3929, 0.5632, 0.9436], ["O", 0.2745, 0.77, 0.5658], ["O", 0.8824, 0.0645, 0.838], ["O", 0.3752, 0.8011, 0.9816], ["Ta", 0.1376, 0.1818, 0.6658], ["O", 0.2147, 0.9825, 0.3279], ["O", 0.7881, 0.3781, 0.115], ["Ta", 0.5559, 0.5933, 0.4595], ["O", 0.5978, 0.4331, 0.4721], ["O", 0.2975, 0.2059, 0.6816], ["O", 0.364, 0.9549, 0.5042], ["O", 0.0371, 0.6099, 0.8084], ["O", 0.2018, 0.5567, 0.6055], ["Ta", 0.4959, 0.1249, 0.0519], ["O", 0.5121, 0.9732, 0.9719], ["O", 0.2154, 0.4689, 0.1389], ["O", 0.3978, 0.1407, 0.8995], ["O", 0.2001, 0.4467, 0.8708], ["Ta", 0.954, 0.8111, 0.1513], ["O", 0.1342, 0.5284, 0.3794], ["O", 0.6171, 0.6258, 0.3033], ["O", 0.4152, 0.7019, 0.1855], ["La", 0.331, 0.3658, 0.9834], ["O", 0.1038, 0.7038, 0.149], ["O", 0.6025, 0.8426, 0.6294], ["La", 0.2556, 0.8565, 0.1621], ["O", 0.9678, 0.8422, 0.8181], ["O", 0.4919, 0.7686, 0.4357], ["Ta", 0.873, 0.1451, 0.4542], ["O", 0.4808, 0.6586, 0.6313], ["O", 0.8303, 0.9236, 0.1302], ["O", 0.5202, 0.2019, 0.5638], ["O", 0.0182, 0.2693, 0.0736], ["O", 0.1763, 0.0766, 0.5308], ["O", 0.2367, 0.987, 0.9605], ["Ta", 0.0871, 0.5458, 0.1994], ["O", 0.9768, 0.5179, 0.0898], ["O", 0.8144, 0.9842, 0.6349], ["O", 0.7979, 0.2911, 0.3657], ["O", 0.3632, 0.144, 0.151], ["Ta", 0.8962, 0.3006, 0.1982], ["O", 0.5286, 0.2489, 0.3256], ["Ta", 0.7436, 0.0252, 0.2407], ["Ta", 0.7897, 0.1613, 0.7359], ["O", 0.0397, 0.8842, 0.5581], ["O", 0.8957, 0.7305, 0.0196], ["La", 0.6492, 0.3968, 0.8902], ["O", 0.0921, 0.3258, 0.5797], ["O", 0.6475, 0.5169, 0.727], ["La", 0.7893, 0.8321, 0.4866], ["O", 0.6296, 0.1621, 0.7857], ["La", 0.3657, 0.1232, 0.3671], ["La", 0.2602, 0.6186, 0.7889], ["O", 0.8274, 0.2975, 0.8109], ["O", 0.463, 0.3378, 0.7911], ["Ta", 0.1985, 0.9096, 0.4768], ["O", 0.7557, 0.2216, 0.5768], ["O", 0.083, 0.2308, 0.8252], ["O", 0.6728, 0.8862, 0.3174], ["O", 0.6232, 0.0805, 0.1523], ["O", 0.0082, 0.2176, 0.3782], ["O", 0.9906, 0.4154, 0.2888], ["Ta", 0.4581, 0.1883, 0.7318], ["O", 0.6191, 0.7588, 0.1069], ["O", 0.3896, 0.5638, 0.4224], ["O", 0.8563, 0.1421, 0.1859], ["Ta", 0.6367, 0.6722, 0.7101], ["Ta", 0.3809, 0.9458, 0.881], ["La", 0.0014, 0.4102, 0.8975], ["O", 0.0609, 0.9308, 0.1301], ["O", 0.1865, 0.7655, 0.3714], ["O", 0.8188, 0.5522, 0.9046], ["O", 0.5789, 0.7188, 0.8672], ["O", 0.6936, 0.6508, 0.5258]]}, "run_times": ["r²SCAN and HSE06 on the channel in our DFT code, 2 runs (3 to 12 atoms): 24 to 45 s each on 16 vCPUs (AMD EPYC, Intel Xeon).", "melt, quench and vibrations of the glass with PET-MAD, 6 runs (96 atoms): 793 to 2,011 s each on 4 vCPUs (AMD EPYC, Intel Xeon).", "r²SCAN relaxation of the glass in our DFT code, 6 runs (96 atoms): 142 to 574 s each on 16 vCPUs (AMD EPYC, Intel Xeon).", "levels of the glass in our DFT code, once with HSE06 and twice with dielectric-dependent PBE0, 6 runs (96 atoms): 222 to 411 s each on 16 vCPUs (AMD EPYC, Intel Xeon).", "melt and quench of the film with PET-MAD, 16 runs (127 atoms): 1,519 to 6,025 s each on 4 vCPUs (AMD EPYC).", "relaxation of the sheet on the film with PET-MAD and D3, 16 runs (163 atoms): 320 to 909 s each on 4 vCPUs (AMD EPYC).", "r²SCAN+rVV10 relaxation of the stack in our DFT code, 16 runs (163 atoms): 74 to 170 s each on 16 vCPUs (AMD EPYC, Intel Xeon)."]}